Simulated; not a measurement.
{"formula": "FrNbS3", "space_group": "Pnma", "property": "electric field gradients and quadrupole couplings", "method": {"name": "r²SCAN+rVV10", "program": "dft", "known_error": "In our tests on 74 crystals, 83 quadrupole couplings of various elements lay typically 10% from the measured ones, and within 25% four times in five, though small ones can be far off."}, "notes": ["The gradients are for atoms at rest. Vzz is the tensor's principal value of largest size. A coupling is the size of eQVzz/h, for the isotope's tabulated quadrupole moment Q (Stone, IAEA, INDC(NDS)-0833, 2021). A site's number counts its element's sites in the structure's order.", "We haven't compared a gradient at Fr with measurement, so the known error doesn't cover it.", "The values leave out spin–orbit coupling.", "The remaining notes are on the crystal's structure and ground state.", "Nearly all the compounds of Fr from which the hull is built are copies of like elements' compounds, so a missing competing phase is likelier than usual.", "The gap in r²SCAN+rVV10 is typically 20 to 30% too narrow, by our tests."], "values": {"sites": {"Fr": {"Vzz_1e21_V_per_m2": -5.02, "asymmetry": 0.54}, "Nb": {"Vzz_1e21_V_per_m2": 7.18, "asymmetry": 0.19, "Vzz_axis": "at 20° to its shortest bond (to S)", "isotope": "93Nb", "quadrupole_coupling_size_MHz": 55.6, "highest_NQR_line_MHz": 9.24}, "S1": {"Vzz_1e21_V_per_m2": 2.76, "asymmetry": 0.72, "isotope": "33S", "quadrupole_coupling_size_MHz": 4.63, "highest_NQR_line_MHz": 2.5}, "S2": {"Vzz_1e21_V_per_m2": -4.55, "asymmetry": 0.7, "isotope": "33S", "quadrupole_coupling_size_MHz": 7.63, "highest_NQR_line_MHz": 4.11}}}, "structure": {"cell": {"a": 6.207, "b": 7.328, "c": 13.148}, "sites": [["Fr", "4c", 0.1964, 0.25, 0.0759], ["Nb", "4c", 0.0416, 0.25, 0.711], ["S", "4c", 0.1957, 0.25, 0.5598], ["S", "8d", 0.2428, 0.0255, 0.8019]], "relaxed_in": "r²SCAN+rVV10", "starting_structure": "a guess, made by putting other elements into another crystal's structure, with its cell estimated from like compounds, by learned potentials and a fit to DFT's volumes"}, "ground_state": {"method": "r²SCAN+rVV10", "program": "dft", "energy_above_hull_meV_per_atom": 0, "magnetic_order": "none"}, "notes_on_the_results": {"notes": ["By Löwdin's projections, Nb's d orbitals hold 3.81 electrons, and dxy + dx²−y² − (dxz + dyz)/2 − dz² is −0.13, with z along the axis of Vzz. These counts move charge from anions to cations, so they compare only between sites with like neighbours, and to about 0.03 electron. A positive imbalance makes Vzz more positive, but uneven p orbitals, which aren't counted, often outweigh it.", "The remaining notes are on the crystal's structure and ground state.", "The crystal's relaxation began in space group P2_1/c with 20 atoms in the primitive cell, and ended within 0.03 Å of the higher symmetry of space group Pnma."]}, "run_times": {"this_property": ["r²SCAN+rVV10 single point with electric field gradients (20 atoms, 64 k-points): 28 s on 16 vCPUs (Intel Xeon).", "r²SCAN+rVV10 single point (20 atoms, 64 k-points): 36 s on 16 vCPUs (Intel Xeon).", "Together these used 17 vCPU-minutes."]}}